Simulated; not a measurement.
{"formula": "Cs2CuCl4", "space_group": "Pnma", "property": "sound speeds, the Debye temperature, and rough estimates of the thermal conductivity", "method": {"name": "Christoffel's equation for sound, starting from the crystal as relaxed in BLYP", "program": "dft", "in_general": "The elastic constants, from strained cells in the ground state's own method, give the speeds and the Debye temperature. Cahill's model gives the conductivity of a glass, and Slack's formula a rough one for the crystal, with no scattering calculated and the anharmonicity guessed from Poisson's ratio. In our test on 51 measured crystals, with r²SCAN's elastic constants, Slack's was typically off by a factor of 2.6, either way. The ground state's own program gives the stresses. Our own scripts fit the elastic constants to them, and apply the published formulas."}, "caution": "Some of these results are doubtful; see the notes after them.", "values": {"longitudinal_sound_speed_of_a_polycrystal_in_km/s": null, "shear_sound_speed_of_a_polycrystal_in_km/s": null, "Debye_mean_of_the_sound_speeds_in_km/s": null, "highest_sound_speed_in_any_direction_in_km/s": null, "lowest_sound_speed_in_any_direction_in_km/s": null, "acoustic_impedance_of_a_polycrystal_in_MRayl": null, "Debye_temperature_from_the_elastic_constants_in_K": null, "least_lattice_thermal_conductivity_at_300_K_by_Cahill's_model_in_W/(m_K)": null, "lattice_thermal_conductivity_at_300_K_by_Slack's_formula_in_W/(m_K)": null}, "structure": {"cell": {"a": 10.331, "b": 8.036, "c": 12.867}, "sites": [["Cs", "4c", 0.0126, 0.25, 0.1779], ["Cs", "4c", 0.1376, 0.25, 0.5947], ["Cu", "4c", 0.2281, 0.25, 0.9147], ["Cl", "4c", 0.0106, 0.25, 0.8744], ["Cl", "4c", 0.3435, 0.25, 0.0691], ["Cl", "8d", 0.2199, 0.0123, 0.3597]], "relaxed_in": "BLYP", "starting_structure": "a measured one from the Crystallography Open Database"}, "notes_on_the_results": {"notes": ["Sound, from the elastic constants by the DFT code's BLYP: there are no speeds to give.", "Stiffness: a strain of about 1% moves atoms by up to 0.30 Å, too far for the stresses to be taken as linear in it, so there are no reliable elastic constants. The crystal is very soft along that motion, or unstable. Atoms of the site Cl2 move furthest, one of them roughly along b, under the strain ε₃ = −1%, ε₄ = −1.5% (x along a and y in the plane of a and b).", "A linear fit to the stresses all the same gives, in GPa, C₁₁ = 11.9, C₁₂ = 5.6, C₁₃ = 7.6, C₂₂ = 17.0, C₂₃ = 5.8, C₃₃ = 12.1, C₄₄ = −10.1, C₅₅ = 3.2, C₆₆ = −1.3 (atoms relaxed under strains of about 1%, x along a and y in the plane of a and b, averaged over magnetic domains). By those the crystal would be mechanically unstable. These numbers may be far off, and don't count as results."]}, "run_times": {"this_calculation": ["BLYP relaxation in a fixed cell for the elastic constants, 9 runs (56 atoms, 24 k-points, spin-polarised): from 85 s (4 steps) to 7.7 min (8 steps) on 16 vCPUs, summing to 38 min."]}}